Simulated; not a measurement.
{"formula": "MgNi6Zn5", "space_group": "Immm", "property": "orbital make-up of the electronic states", "method": {"name": "r²SCAN, with Löwdin's projections of the states", "program": "our DFT code", "known_error": "In our tests on 61 crystals, our DFT code and VASP agreed within 0.05 eV on a centre and 1 point on a share nine times in ten, but another choice of orbitals often changes a share by 10 to 60% of itself, and typically moves a centre by 0.1 eV, or by 0.3 for an early metal's d and 0.7 for a metal's p."}, "notes": ["Our DFT code projects the states on free atoms' orbitals, made orthogonal by Löwdin's method, and our own script averages over energy, so counts and shares are approximate.", "A shell's centre is the mean energy of the middle 80% of its filled states, over all its element's atoms, and its marks are the means around their 10% and 90% points. Its count includes its share of the bonds, so a formally empty shell has one too.", "In our tests against measurement (in arXiv:1505.05245 and arXiv:2007.11150), r²SCAN put the d states of Zn and Cd 1.6 to 3.2 eV too high.", "Energies are from the Fermi level, and states are counted down to −12 eV, or −17 for Zn 3d. A shell may have gaps between its marks, so its centre is a mean and needn't be a level. Weight in a distant band can pull a mark far out, and the centre too.", "Densities of states are of both spins, and are converged to about 5%, except beside narrow peaks and in dips. Those at the Fermi level are averaged over about 0.1 eV, so beside a steep edge they take in its tail."], "caution": "Some of these results are doubtful; see the notes after them.", "values": {"filled_shells": {"Ni 3d": {"electrons_per_atom": 9.1, "centre_eV": -1.75, "lower_mark_eV": -3.2, "upper_mark_eV": -0.9}, "Zn 3d": {"electrons_per_atom": 10.0, "centre_eV": -7.39, "lower_mark_eV": -7.8, "upper_mark_eV": -6.8}}, "states_at_the_fermi_level_per_eV_per_atom": 0.28, "mean_states_per_eV_per_atom_in_ranges_from_the_fermi_level": {"−1.5 to 0 eV": 1.47, "−0.3 to 0 eV": 0.3, "0 to 0.3 eV": 0.29, "0 to 1.5 eV": 0.35}, "shares_at_the_fermi_level_percent": {"Ni 3d": 54, "Zn 3d": 2, "the rest": 45}, "states_at_the_fermi_level_per_eV_per_atom_of_its_element": {"Ni 3d": 0.3, "Zn 3d": 0.01}}, "structure": {"cell": {"a": 3.856, "b": 6.372, "c": 11.56}, "sites": [["Mg", "2a", 0, 0, 0], ["Ni", "4h", 0, 0.2378, 0.5], ["Ni", "8l", 0, 0.2561, 0.1694], ["Zn", "2d", 0.5, 0, 0.5], ["Zn", "4i", 0, 0, 0.3305], ["Zn", "4j", 0.5, 0, 0.164]], "relaxed_in": "r²SCAN", "starting_structure": "a calculated one from the Alexandria database"}, "ground_state": {"method": "r²SCAN", "program": "our DFT code", "energy_above_hull_meV_per_atom": 16, "magnetic_order": "none"}, "notes_on_the_results": {"notes": ["Within 1.5 eV of the Fermi level the density of states, per eV and atom and averaged over about 0.1 eV, is highest (3.46) at −1.15 eV. It stays above half of that from −1.53 to −0.93 eV, which reaches beyond those 1.5 eV. Within 1.5 eV of the Fermi level it is lowest (0.26) at the upper end of that range.", "The rest of the states lies in shells that aren't named, such as most elements' outer s, or in no orbital, as between the atoms. At the Fermi level it is so large that the named shells are a poor description. Most metals' empty p shells aren't projected on, so their neighbours' counts and shares take in part of that weight."]}, "run_times": {"this_property": ["Our DFT code, r²SCAN single point with density of states (12 atoms, 10×10×10 k-mesh, 18×18×18 k-mesh for the density of states): 82 s on 16 vCPUs (AMD EPYC)."]}}